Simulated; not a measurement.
{"formula": "La2Zn4AlGe3", "space_group": "P-4m2", "property": "optical response and colour of a metal", "method": {"name": "r²SCAN", "program": "dft", "known_error": "In our tests on 21 metals, its reflectance near 633 nm missed the measured one by 4 percentage points in the median, but by 19 to 28 in copper, TiN and AuAl₂, and in an earlier test by 38 in VN."}, "notes": ["The spectrum is that of independent particles, without local fields or spin–orbit coupling. The free electrons' damping isn't calculated, but taken as 0.1 eV. The transitions between bands are smeared by 0.1 eV, and their lifetimes, which would smooth peaks and dips, are left out.", "A reflectance is a flat surface's at normal incidence, and the colour is that of its mirror reflection in daylight. They and ε are means over polarisations. The film is free-standing and has that mean ε, and the sunlight is AM1.5G. The sphere is far smaller than the wavelength, and a value for a range is a mean over photon energy. The dip is the lowest clear local minimum from 390 to 750 nm, and its place is only rough.", "r²SCAN misplaces the f levels of La, so the transitions from or to them are unreliable.", "The lowest plasmon is taken as the first energy at which ε₁ rises through zero with an ε₂ under 2, or under 5 if that zero is sharp. The strongest peak of energy loss can lie far higher. Over 8 eV ε₁ often grazes zero, so the plasmon can be many eV wide, and another zero could have counted. Its energy hasn't been tested against measurement."], "structure": {"cell": {"a": 4.346, "c": 10.43}, "sites": [["La", "2g", 0, 0.5, 0.2507], ["Zn", "1a", 0, 0, 0], ["Zn", "1b", 0.5, 0.5, 0], ["Zn", "2g", 0, 0.5, 0.6308], ["Al", "1c", 0.5, 0.5, 0.5], ["Ge", "1d", 0, 0, 0.5], ["Ge", "2g", 0, 0.5, 0.8666]], "relaxed_in": "r²SCAN", "starting_structure": "a calculated one from the Alexandria database"}, "values": {"unscreened_plasma_energy_of_free_electrons_eV": 3.87, "least_unscreened_plasma_energy_over_polarisations_eV": 2.81, "polarisation_of_plasmon_and_onset": "across c", "lowest_plasmon_eV": 13.58, "interband_onset_eV": null, "reflectance_percent": {"450 nm": 57, "550 nm": 56, "633 nm": 55, "650 nm": 55}, "permittivity_at_633_nm": {"ε1": 2.6, "ε2": 24}, "dip_in_reflectance": {"wavelength_nm": 410, "reflectance_percent": 54}, "interband_ε2": {"0.5 eV": 53, "0.75 eV": 49, "1 eV": 37, "1.25 eV": 31, "1.5 eV": 27, "2 eV": 24, "3 eV": 19, "5 eV": 7.7}, "colour_CIELAB": {"L*": 79, "a*": 0, "b*": -1, "C*": 1}, "sunlight_absorbed_by_an_opaque_piece_percent": 41, "daylight_through_a_10_nm_film_percent": 18, "width_of_hyperbolic_range_eV": 0.0, "absorption_of_a_small_sphere_in_water_um2_per_um3": {"400 to 700 nm": 12, "700 to 1350 nm": 4.6}, "mean_interband_ε2_from_800_to_2500_nm": 39}, "ground_state": {"method": "r²SCAN", "program": "dft", "energy_above_hull_meV_per_atom": 36, "magnetic_order": "none"}, "notes_on_the_results": {"notes": ["The free electrons' plasma energy is 3.87 eV (4.3 across c and 2.8 along c). The plasmon is given for light polarised across c, where the crystal conducts best. That polarisation's ε₁ first rises through zero at 1.79 eV, but with an ε₂ of 23 that is too damped to count as a plasmon. The lowest zero that is sharp, or has little loss, is the plasmon at 13.58 eV.", "For light polarised across c, the ε₂ of the transitions between bands is already over 1 at 0.3 eV, the lowest energy that is looked at, so no onset is given. A clear window, in which it stays under 1 just above the plasmon, is looked for only where the plasmon lies under 5 eV.", "At 633 nm, depending on the polarisation, it reflects 54% across c and 56% along c, a contrast of 3 points by the unrounded values.", "The absorption of a small sphere of it in water has no strong, clear peak between 0.5 and 5 eV, but rises to 66 μm² per μm³ by 5 eV. The sphere's plasmon needs ε₁ near −3.5 and a small ε₂.", "From 0.38 eV to 1.79 eV, ε₁ is negative for one polarisation and positive for another, and that is the widest of several such stretches. But to count as hyperbolic it has to be larger in size than ε₂ in both, and no such range is 0.05 eV wide. Within that stretch it comes nearest at 0.51 eV, where ε is −32 + 75i across c and 18 + 43i along c."]}, "run_times": {"this_property": ["r²SCAN single point with independent-particle optics (10 atoms, 294 k-points, 147-point k-mesh for the optics, 140 bands, k·p interpolation between the k-points): 90 s on 4 vCPUs (AMD EPYC)."]}}